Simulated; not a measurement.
{"formula": "Ni3AgN", "space_group": "Pm-3m", "property": "magnetic moments under pressure", "method": {"name": "r²SCAN, from cells of slightly less and more volume with the shape and atoms relaxed, at 0 K", "program": "dft", "known_error": "In our tests of r²SCAN on three strongly magnetic metals, the net moment's fall with pressure was within 12% of the measured one in two of them, but three times too small in YFe₂, and in 29 crystals whose d ln m/d ln V was 1 or more, another meta-GGA found no magnetic order in half, and typically differed by a factor of two in the rest."}, "caution": "Some of these results are doubtful; see the notes after them.", "structure": {"cell": {"a": 3.792}, "sites": [["Ni", "3c", 0, 0.5, 0.5], ["Ag", "1a", 0, 0, 0], ["N", "1b", 0.5, 0.5, 0.5]], "relaxed_in": "r²SCAN", "starting_structure": "a calculated one, made by putting other elements into a structure from the Materials Project or the Crystallography Open Database and relaxing it with the learned potential PET-OMat"}, "values": {"log_moment_slope_with_log_volume": null, "hydrostatic_bulk_modulus_GPa": 208}, "ground_state": {"method": "r²SCAN", "program": "dft", "energy_above_hull_meV_per_atom": 9, "magnetic_order": "ferromagnetic"}, "notes_on_the_results": {"notes": ["With 2% less and more volume (steps of 0.02 in ln V), and the shape and atoms relaxed, in the same magnetic order, the pressure changes by +4.36 and −3.97 GPa, which is a bulk modulus of 208 GPa.", "The integral of the spin density's size, which is 0.27 μB per atom, changes by −3.15% when squeezed and by +1.65% when stretched. Those make no single slope, as where the spin state changes. The squeezed side alone gives a d ln m/d ln V of 1.57 and the stretched side 0.82, and neither counts as a result.", "The remaining notes are on the crystal's structure and ground state.", "DFT often gives a metal weak moments that the real one lacks, so this one's may not be real."]}, "run_times": {"this_property": ["r²SCAN relaxation in a fixed cell, 3 runs (5 atoms, 1,458 k-points, spin-polarised, 1 step): 15 to 16 s each on 4 vCPUs (AMD EPYC), summing to 46 s."]}}